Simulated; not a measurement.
{"material": "amorphous Ta₇₆Ba₂₄ oxide", "family": "optical oxide films and glasses", "design": {"base": "Ta", "second": "Ba", "second_percent": 24, "third": null, "third_percent": 0, "fourth": null, "fourth_percent": 0}, "nominal_atomic_percent": {"Ba": 7.64, "O": 68.15, "Ta": 24.2}, "method": "One cell of this glass, which learned potentials quenched from the melt and DFT then relaxed. One cell's values scatter about the glass's. Springs kept the hot anions from pairing. So fast a quench leaves more disorder than a real glass has, and the composition may really crystallise or unmix. VASP then calculated the cells in r²SCAN+rVV10 at one k-point, without spin. A cell counts as relaxed if no force is over 0.15 eV/Å. A learned potential proposes how the ions follow a strain or a field, and directions in which it slides are pinned. That can leave one cell's modulus a fifth too high. The moduli are Voigt's averages, an upper bound. Neighbours are counted within 1.32 times the cation's usual distance to its three nearest anions, and their means are over the cations. The mean bond length averages each kind of bond's median. The formation energy is from the elements' crystals and molecules, whose runs had their own cutoff and k-meshes, with no correction. The electrons' responses are plain r²SCAN's. The spectrum is of independent electrons on a finer mesh, with the empty bands raised by HSE06's shift. Tauc's line is fitted where α is 30,000 to 200,000 per cm, and no gap is given where it ends well below the cells' lowest transitions. The index is at 633 nm, from ε∞ in a finite field, with that spectrum's dispersion.", "check_against_measurements": {"summary": "Against measurements on dense films and bulk glasses of oxides and oxynitrides, this method's mean error, and its root-mean-square error in a change, were: density 1% low and 5% (45 cases); Young's modulus 18% low and 21% (29 cases); index 1% high and 3% (34 cases); dielectric constant κ 3% low and 37% (76 cases); Tauc gap 13% low and 23% (31 cases, and 1 with no value). Over amorphous materials of all sorts, they were 1% high and 2% for 50 bond lengths, and 1% high and 13% for 53 coordination numbers. No formation energy or thermal conductivity was compared.", "properties": {"density": {"bar": "met", "least_change_taken_as_resolved": "12%"}, "Young's modulus": {"bar": "missed, with an error in a change of 21% (23% among films), against a bar of 11% and 64% for predicting no change", "least_change_taken_as_resolved": "26%"}, "refractive index": {"bar": "missed, with an error in a change of 4.1% among films, against a bar of 3.5% and 19% for predicting no change", "least_change_taken_as_resolved": "7%"}, "dielectric constant κ": {"bar": "missed, with an error in a change of 37% (45% among films), against a bar of 15% and 90% for predicting no change", "least_change_taken_as_resolved": "57%"}, "Tauc gap": {"bar": "missed, with an error in a change of 23%, against a bar of 9% and 39% for predicting no change", "least_change_taken_as_resolved": "26%"}, "mean bond length": {"bar": "missed, with an error in a change of 2.7% among films, against a bar of 2% and 22% for predicting no change", "least_change_taken_as_resolved": "4%"}, "mean coordination number": {"bar": "missed, with an error in a change of 13% (15% among films), against a bar of 10% and 69% for predicting no change", "least_change_taken_as_resolved": "17%"}}}, "atoms_in_the_cell": {"Ba": 8, "O": 68, "Ta": 24}, "density_g_per_cm3": 6.907, "youngs_modulus_gpa": 70.981, "mean_coordination": 6.062, "mean_bond_length_angstrom": 2.223, "formation_energy_ev_per_atom": -3.159, "bulk_modulus_gpa": 62.755, "shear_modulus_gpa": 27.061, "failures": [], "structure_from_the_learned_potential": {"cubic_cell_side_angstrom": 11.661, "positions_angstrom": {"Ba": [[1.574, 8.063, 5.371], [0.522, 1.533, 8.995], [8.02, 8.993, 9.294], [7.299, 3.939, 7.193], [10.726, 10.836, 0.873], [3.075, 4.947, 2.693], [4.605, 0.318, 8.133], [10.433, 5.937, 2.908]], "O": [[3.362, 2.694, 4.041], [1.717, 0.097, 3.82], [2.148, 1.369, 1.413], [2.064, 6.412, 0.309], [9.62, 5.255, 6.567], [8.555, 2.133, 5.73], [1.163, 7.618, 9.157], [0.251, 8.608, 11.396], [8.34, 8.107, 6.797], [9.783, 4.621, 0.379], [0.652, 4.649, 1.649], [5.321, 2.428, 11.511], [11.602, 5.576, 10.38], [9.156, 0.708, 8.108], [3.561, 9.739, 3.122], [8.248, 4.67, 9.808], [8.198, 2.505, 11.392], [2.434, 4.889, 9.612], [1.113, 10.632, 9.156], [2.975, 1.433, 9.996], [10.154, 10.005, 10.047], [10.108, 1.171, 10.777], [7.252, 1.67, 3.592], [1.41, 3.979, 5.656], [0.242, 6.196, 6.791], [11.556, 11.479, 6.354], [6.432, 8.359, 11.287], [1.58, 10.196, 1.438], [3.943, 4.985, 5.176], [0.113, 4.144, 8.209], [5.173, 2.202, 5.724], [8.371, 3.978, 2.847], [9.824, 6.816, 8.837], [5.968, 10.33, 4.682], [0.171, 3.006, 11.221], [10.523, 7.56, 4.993], [4.492, 0.527, 3.147], [7.935, 6.605, 2.329], [2.604, 10.353, 6.199], [2.889, 3.638, 0.299], [8.865, 9.29, 1.603], [11.032, 8.746, 7.536], [6.795, 5.034, 4.739], [4.058, 7.686, 4.783], [8.706, 10.753, 5.825], [1.06, 7.607, 2.582], [6.144, 8.76, 2.2], [5.452, 6.02, 7.126], [5.54, 4.572, 9.601], [4.031, 11.639, 0.621], [10.924, 2.297, 6.726], [7.477, 11.306, 10.339], [3.974, 3.686, 7.574], [10.048, 2.015, 2.0], [4.372, 7.008, 9.626], [6.942, 2.23, 9.223], [5.347, 6.243, 3.074], [3.478, 8.608, 0.471], [6.533, 7.907, 4.977], [8.778, 7.178, 11.405], [2.7, 6.19, 7.475], [5.472, 3.516, 2.726], [6.427, 10.051, 7.413], [2.444, 1.535, 6.577], [6.627, 4.806, 0.659], [10.115, 0.833, 4.273], [10.404, 3.703, 4.522], [4.558, 9.92, 9.634]], "Ta": [[7.279, 9.523, 5.942], [5.107, 8.956, 3.738], [1.628, 0.09, 5.662], [11.22, 4.114, 6.322], [6.751, 4.985, 2.623], [3.505, 1.758, 0.022], [5.405, 6.244, 5.222], [4.086, 5.369, 8.518], [9.079, 2.409, 3.822], [8.361, 1.076, 9.809], [10.091, 2.77, 0.327], [7.642, 8.07, 1.191], [0.025, 9.229, 9.339], [5.372, 1.962, 3.86], [1.076, 5.866, 8.561], [1.619, 8.205, 0.935], [6.604, 3.625, 10.819], [4.646, 8.498, 10.689], [9.768, 0.681, 6.18], [1.298, 4.656, 11.615], [3.201, 3.279, 5.804], [10.07, 7.234, 6.723], [9.587, 5.824, 10.408], [2.874, 11.405, 2.155]]}}, "structure_relaxed_by_dft": {"cubic_cell_side_angstrom": 11.622, "positions_angstrom": {"Ba": [[1.562, 8.072, 5.397], [0.528, 1.517, 8.954], [8.025, 8.987, 9.215], [7.248, 3.898, 7.211], [10.743, 10.863, 0.926], [3.023, 5.031, 2.722], [4.542, 0.281, 8.064], [10.403, 5.955, 2.857]], "O": [[3.323, 2.688, 4.015], [1.717, 0.048, 3.792], [2.118, 1.282, 1.383], [2.086, 6.356, 0.301], [9.547, 5.258, 6.489], [8.527, 2.173, 5.694], [1.167, 7.577, 9.115], [0.264, 8.543, 11.355], [8.305, 8.105, 6.742], [9.75, 4.625, 0.373], [0.639, 4.595, 1.657], [5.332, 2.4, 11.563], [11.574, 5.552, 10.364], [9.11, 0.721, 8.075], [3.579, 9.622, 3.094], [8.199, 4.652, 9.787], [8.185, 2.496, 11.377], [2.389, 4.815, 9.598], [1.158, 10.595, 9.139], [2.98, 1.431, 9.962], [10.146, 9.991, 10.028], [10.086, 1.171, 10.743], [7.207, 1.717, 3.534], [1.401, 3.99, 5.64], [0.225, 6.167, 6.743], [11.495, 11.392, 6.327], [6.453, 8.299, 11.169], [1.571, 10.106, 1.454], [3.94, 4.953, 5.176], [0.013, 4.129, 8.187], [5.155, 2.198, 5.688], [8.326, 4.037, 2.849], [9.838, 6.747, 8.757], [5.94, 10.201, 4.555], [0.191, 2.987, 11.147], [10.497, 7.569, 4.936], [4.477, 0.517, 3.136], [7.913, 6.646, 2.312], [2.612, 10.365, 6.213], [2.907, 3.596, 0.36], [8.901, 9.299, 1.567], [10.994, 8.718, 7.52], [6.714, 5.043, 4.724], [4.001, 7.617, 4.846], [8.658, 10.745, 5.769], [1.122, 7.5, 2.599], [6.158, 8.812, 2.073], [5.438, 5.99, 7.195], [5.478, 4.531, 9.633], [4.047, 11.546, 0.615], [10.933, 2.271, 6.648], [7.455, 11.237, 10.337], [3.983, 3.642, 7.56], [10.02, 2.027, 2.009], [4.302, 6.963, 9.606], [6.902, 2.217, 9.234], [5.328, 6.437, 3.066], [3.497, 8.538, 0.504], [6.509, 7.846, 4.994], [8.815, 7.187, 11.335], [2.658, 6.106, 7.462], [5.41, 3.61, 2.744], [6.381, 10.059, 7.357], [2.408, 1.547, 6.571], [6.594, 4.829, 0.688], [10.073, 0.847, 4.244], [10.396, 3.713, 4.471], [4.507, 9.877, 9.589]], "Ta": [[7.22, 9.527, 5.871], [5.117, 8.744, 3.634], [1.602, 0.102, 5.635], [11.165, 4.121, 6.268], [6.716, 5.059, 2.652], [3.506, 1.717, 0.038], [5.35, 6.244, 5.319], [4.036, 5.312, 8.556], [9.037, 2.433, 3.799], [8.329, 1.057, 9.798], [10.074, 2.774, 0.327], [7.665, 8.093, 1.131], [0.052, 9.198, 9.324], [5.324, 1.996, 3.817], [1.023, 5.823, 8.531], [1.637, 8.152, 0.945], [6.584, 3.611, 10.839], [4.64, 8.461, 10.65], [9.743, 0.688, 6.152], [1.319, 4.602, 11.584], [3.186, 3.263, 5.797], [10.014, 7.225, 6.666], [9.571, 5.797, 10.359], [2.904, 11.305, 2.16]]}}, "run_times": ["melt and quench on the learned potential PET-MAD-S 1.6 (with VASP's single points, to correct its pressure), 6 runs (98 to 100 atoms): 6,971 to 7,671 s each on 4 vCPUs (AMD EPYC).", "r²SCAN+rVV10 relaxation in VASP, 6 runs (98 to 100 atoms): 942 to 3,714 s each on 16 vCPUs (AMD EPYC).", "r²SCAN response to a field in VASP, 4 runs (98 to 100 atoms): 1,897 to 3,795 s each on 16 vCPUs (AMD EPYC, Intel Xeon).", "r²SCAN+rVV10 force constants in VASP, 4 runs (98 to 100 atoms): 698 to 1,055 s each on 16 vCPUs (AMD EPYC, Intel Xeon).", "r²SCAN+rVV10 elastic constants in VASP, 6 runs (98 to 100 atoms): 1,018 to 1,855 s each on 16 vCPUs (AMD EPYC, Intel Xeon).", "HSE06 levels in VASP, 4 runs (98 to 100 atoms): 293 to 529 s each on 16 vCPUs (AMD EPYC, Intel Xeon).", "r²SCAN optical spectrum in VASP, 4 runs (98 to 100 atoms): 660 to 1,357 s each on 16 vCPUs (AMD EPYC, Intel Xeon)."]}